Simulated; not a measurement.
{"formula": "LiBeP", "space_group": "P4/nmm", "property": "point defect", "of": {"defect": "Li on Be's site"}, "method": {"name": "DD-RSH-CAM supercell at one k-point, with the atoms held where r²SCAN left them after a search in PBEsol, and corrected for its size", "program": "VASP 6.6.1, with our DFT code for the band gap and the permittivities, and pydefect 0.10.1 for the correction"}, "notes": ["Charges from +1 to −1 were calculated, in a supercell of 60 atoms whose images lie 10.1 Å apart. There, at one mean-value k-point, away from Γ, VASP relaxed seven defect structures with PBEsol, and then, with r²SCAN, the best at each charge that the defect held. A relaxation stops, often at its first step in the second functional, once it is predicted to gain under 4 meV more in the first or 8 meV in the second, and that gain is counted. One that runs out of steps may have up to 50 meV left. The size correction (after Kumagai and Oba) uses a static permittivity of 10.9 to 16.4 by axis.", "Only the nearest neighbours are listed, so longer bonds may be left out.", "A shallow level's depth isn't the hybrid's own, since the model takes its mass and permittivity from the study in r²SCAN.", "The remaining notes are on the crystal's structure and ground state.", "The gap in r²SCAN is typically 20 to 30% too narrow, by our tests."], "caution": "Some of these results are doubtful; see the notes after them.", "structure": {"origin_choice": 2, "cell": {"a": 3.608, "c": 6.003}, "sites": [["Li", "2c", 0.25, 0.25, 0.3535], ["Be", "2a", 0.75, 0.25, 0], ["P", "2c", 0.25, 0.25, 0.783]], "relaxed_in": "r²SCAN", "starting_structure": "a measured one from the Crystallography Open Database"}, "values": {"host_band_gap_eV": 1.93, "stable_charges": [0, -1], "transition_levels": [{"charges": "0/-1", "above_valence_band_eV": 0.03, "below_conduction_band_eV": 1.9, "kind": "shallow acceptor"}]}, "ground_state": {"method": "r²SCAN", "program": "our DFT code", "energy_above_hull_meV_per_atom": 0, "magnetic_order": "none"}, "notes_on_the_results": {"notes": ["VASP then ran DD-RSH-CAM on two of the defect's structures and on the perfect cell, with the atoms held. Those are the states that were stable in r²SCAN or might become so, and the hybrid hasn't tested any other charge. The valence-band top is the perfect cell's highest level, moved by r²SCAN's step from its k-point to the true top, and the gap of 1.9 eV is DD-RSH-CAM's by our DFT code. DD-RSH-CAM's share of exact exchange falls from 100% at short range to 13% at long range, which is the inverse of the crystal's electronic permittivity, and is half way between at 0.4 Å.", "As the Fermi level rises through the gap, the defect's charge goes from 0 to −1. (0/−1) is shallow: no deeper state of its hole was found, and a hydrogen-like model with a calculated band mass of 0.38 free-electron masses binds it by roughly 0.025 eV. No positive state was found to be stable in the gap.", "Counting from the valence-band top, the study from r²SCAN's energies, in HSE06's gap of 1.8 eV, has (0/−1) shallow, about 0.025 eV from the valence-band top by a hydrogen-like model.", "At a charge of −1, it has 4 P at 2.33 Å, 4 Be at 2.54 Å and 4 Li at 2.73 Å, where Be had 4 P at 2.23 Å, 4 Be at 2.55 Å and 4 Li at 2.79 Å.", "In DD-RSH-CAM some of the charge is in a band at a charge of 0, so that state is left out.", "These further numbers aren't settled. A state at a charge of 0 isn't counted, since some of the charge is in a band. If it is counted, then by DD-RSH-CAM's own states, at 0 and −1, (0/−1) lies 0.36 eV above the valence-band top. The energy of so spread a hole depends on the cell. At its one k-point, the perfect crystal's highest filled level lies 0.13 eV below the valence-band top, and the hole gains up to 0.27 eV by exchange with itself."], "on_the_method": {"known_error": "This sort of defect wasn't checked systematically, but donors' levels deeper than 0.1 eV were 0.4 eV from measured ones on average, and anion vacancies' 0.2 eV."}}, "run_times": {"this_property": ["Our DFT code, r²SCAN DFPT permittivity and Born charges with their ground state (6 atoms, 192 k-points, 1,152-point k-mesh for the density and further k-points of its own for the field's response): 75 s on 4 vCPUs (AMD EPYC 7R43).", "Our DFT code, RPA@r²SCAN dielectric matrix at one q-point with its ground state (6 atoms, 8 k-points, 702 empty bands, 150 eV screening cutoff): 10 s on 4 vCPUs (Intel Xeon).", "Our DFT code, DD-RSH-CAM single point (6 atoms, 128 k-points): 13 s on 16 vCPUs (Intel Xeon).", "Our DFT code, DD-RSH-CAM's screened stand-in single point with band energies (6 atoms, 128 k-points, bands at 3 k-points): 25 s on 16 vCPUs (Intel Xeon).", "Our DFT code, r²SCAN single point (6 atoms, 128 k-points): 7 s on 4 vCPUs (Intel Xeon Platinum 8259CL).", "Our DFT code, HSE06 single point with band energies (6 atoms, 128 k-points, bands at 3 k-points): 17 s on 16 vCPUs (AMD EPYC).", "Our DFT code, r²SCAN single point with band energies (6 atoms, 216 k-points, bands at 4 k-points): 5 s on 4 vCPUs (AMD EPYC).", "Our DFT code, r²SCAN DFPT Γ-point phonons, permittivity and Born charges with their ground state (6 atoms, 192 k-points, 600-point k-mesh for the density and further k-points of its own for the field's response): 35 s on 4 vCPUs (AMD EPYC).", "pydefect, finite-size charge corrections, 7 runs: 2 s each on 4 vCPUs, summing to 14 s.", "Its runs, timed or not, include those on the perfect crystal, and the semilocal search for the defect's structures."]}}